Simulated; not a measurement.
{"formula": "BiSbAs2", "space_group": "Pm", "property": "band gap", "method": {"name": "HSE06, without phonons or spin–orbit coupling, but for the values that name the coupling", "program": "dft", "known_error": "In our tests HSE06 closed several narrow gaps, of up to 0.3 eV, and an optical one of 0.75 eV. A zero can also be false where the real crystal has a lower symmetry."}, "structure": {"cell": {"a": 4.388, "b": 4.115, "c": 6.025, "beta": 94.98}, "sites": [["Bi", "1a", 0, 0, 0], ["Sb", "1b", 0.4915, 0.5, 0.5066], ["As", "1a", 0.0816, 0, 0.4703], ["As", "1b", 0.564, 0.5, 0.9565]], "relaxed_in": "r²SCAN+rVV10", "starting_structure": "a calculated one from the Alexandria database"}, "values": {"band_gap_eV": 0.0, "band_gap_with_spin_orbit_eV": 0.0}, "ground_state": {"method": "r²SCAN+rVV10", "program": "dft", "energy_above_hull_meV_per_atom": 5, "band_gap_eV": 0.0, "band_gap_with_spin_orbit_eV": 0.0, "magnetic_order": "none"}, "notes_on_the_results": {"notes": ["The valence and conduction bands overlap, by at least 0.33 eV.", "When HSE06 is made self-consistent with spin–orbit coupling, any gap is still under 0.05 eV.", "The remaining notes are on the crystal's structure and ground state.", "Spin–orbit coupling takes the ground state's density of states at the Fermi level from 0.07 to 0.09 per eV per atom."]}, "run_times": {"this_property": ["HSE06 single point with band energies (4 atoms, 144 k-points, bands at 9 k-points): 22 s on 16 vCPUs (AMD EPYC).", "HSE06+SOC single point with band energies (4 atoms, 144 k-points, bands at 3 k-points): 1.9 min on 16 vCPUs (AMD EPYC).", "Together these used 36 vCPU-minutes."]}}